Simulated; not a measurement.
{"material": "NiB on Ga₂AsSb(110)", "family": "metallic compounds on III–V and II–VI semiconductors", "design": {"semiconductor": "Ga2AsSb", "face": "(110)", "contact": "NiB"}, "name": "NiB on Ga₂AsSb(110)", "semiconductor": "Ga2AsSb", "semiconductor_face": "(110)", "contact": "NiB", "contact_structure": "relaxed from COD 9008947", "contact_space_group": "Cmcm", "spin": "none, so any magnetic order is left out", "terminating_element": null, "segregated_element": null, "method": "Periodic cells of alternating semiconductor and contact, each with two interfaces and its own orientation of the contact, which takes the strain. The learned potential PET-MAD chose each cell's endings and arrangement. Our DFT code then relaxed all but the semiconductor's middle in r²SCAN (PAW, 480 eV). A barrier joins r²SCAN's Fermi level to the bulk's HSE06 band edges through the electrostatic potential in that middle, with spin–orbit coupling in the valence edge. It and the interface energy are means of the cell's two interfaces. The interface energy is against the bulk semiconductor and the strained contact, whose strain energy is the learned potential's, at the chemical potentials given, and against the pure element for any added atoms. A relaxation has settled once its forces are under 0.12 eV/Å and the next step promises under 0.03 eV, or once they are under 0.35 eV/Å and two steps have gained under 0.03 eV.", "check_against_measurements": {"summary": "This method failed its comparison with measurements on such contacts. Against 47 published barriers of cleanly laid contacts on III–V crystals, nearly all pure metals and two on an antimony-covered face, it was 0.30 eV off (root mean square), and 0.19 eV too low on average. The difference between two contacts on one crystal was 0.22 eV off, which is worse than the 0.17 eV of predicting none, though the difference between two semiconductors under one metal did beat that. These compounds, the ordered alloys and interface energies are unchecked. So these values are this method's, and aren't known to be a real contact's.", "properties": {}}, "notes": ["arsenic's chemical potential is against its layers as r²SCAN relaxed them, which lie much further apart than in grey arsenic", "every interface is clean and at 0 K; the search lets the outer 3 to 4 Å of each crystal mix, which for a reactive metal can take up most or all of the contact, as that may be only 11 Å thick", "the search is short and can miss the lowest arrangement, and the barriers have no image lowering or band bending", "the k-mesh is shifted to leave out the zone's centre, so states at a band's very edge aren't sampled; a negative barrier means that the Fermi level lies in the band, and its size is rough", "VASP supplied the band edges' small steps from the k-mesh to the true extrema, and the spin–orbit shift", "Ga₂AsSb is an ordered crystal, which stands for the alloy with equal parts", "a parent compound's calculated gap is 0.2 to 0.4 eV too narrow, so this crystal's is probably narrower than the real alloy's"], "caution": "Some of these results are doubtful; see the notes after them.", "electron_barrier_eV": 0.1, "hole_barrier_eV": 0.32, "hse06_band_gap_eV": 0.41, "interface_energy_J_per_m2": 0.63, "values_are": "means over the cells", "cells_without_a_result": 0, "barrier_standard_error_eV": 0.09, "barrier_standard_error_is": "from these cells' scatter", "chemical_potentials_against_the_elements_eV": {"Ga": -0.2, "As": -0.41, "Sb": -0.41, "Ni": -0.25, "B": -0.25}, "cells": [{"contact_face": "(010)", "contact_strains_percent": [-0.4, -4.6], "area_angstrom2": 49.3, "formula": "As14B36Ga29Ni48Sb13", "electron_barrier_eV": -0.1, "hole_barrier_eV": 0.52, "interface_energy_J_per_m2": 0.79, "rough_electron_barriers_at_the_semiconductors_upper_and_lower_faces_from_the_field_in_its_middle_eV": [-0.04, -0.17], "k_mesh": [4, 4, 1], "largest_force_eV_per_angstrom": 0.042, "relaxation_settled": true, "thickest_mixed_layer_angstrom": 0.0, "contact_atoms": 84, "contact_atoms_over_3.6_angstrom_from_the_semiconductors": 60, "structure_from_the_learned_potential": {"lattice_angstrom": [[0.0, 5.905, 0.0], [-8.351, 0.0, 0.0], [-4.159, -1.657, 41.283]], "species": ["B", "B", "B", "B", "B", "B", "B", "B", "B", "B", "B", "B", "Ni", "Ni", "Ni", "Ni", "Ni", "Ni", "Ni", "Ni", "Ni", "Ni", "Ni", "Ni", "Ga", "Ga", "Ga", "Ga", "As", "As", "Sb", "Sb", "Ga", "Ga", "As", "As", "Ga", "Ga", "Ga", "Ga", "Sb", "Sb", "As", "Ga", "As", "Ga", "Ga", "Sb", "Ga", "Sb", "As", "Ga", "As", "Ga", "Ga", "Sb", "Ga", "Sb", "As", "Ga", "As", "Ga", "Ga", "Sb", "Ga", "Sb", "As", "As", "Ga", "Ga", "Ga", "Ga", "Sb", "Sb", "Sb", "As", "As", "Ga", "Ga", "Ga", "Ni", "Ni", "Ni", "Ni", "Ni", "Ni", "Ni", "Ni", "Ni", "Ni", "Ni", "Ni", "B", "B", "B", "B", "B", "B", "B", "B", "B", "B", "B", "B", "Ni", "Ni", "Ni", "Ni", "Ni", "Ni", "Ni", "Ni", "Ni", "Ni", "Ni", "Ni", "B", "B", "B", "B", "B", "B", "B", "B", "B", "B", "B", "B", "Ni", "Ni", "Ni", "Ni", "Ni", "Ni", "Ni", "Ni", "Ni", "Ni", "Ni", "Ni"], "cartesian_positions_angstrom": [[-7.632, 4.999, -18.432], [-4.876, 4.999, -18.432], [-2.078, 5.0, -18.436], [-2.079, 2.047, -18.42], [-7.649, 2.047, -18.4], [-4.859, 2.047, -18.4], [-7.647, 0.58, -17.382], [-4.859, 0.58, -17.382], [-7.644, 3.514, -17.378], [-4.862, 3.514, -17.377], [-2.078, 3.536, -17.372], [-2.078, 0.558, -17.368], [-0.667, 4.994, -16.923], [-3.489, 4.995, -16.922], [-6.254, 5.0, -16.859], [-3.421, 2.053, -16.84], [-0.736, 2.053, -16.84], [-6.253, 2.046, -16.805], [-7.734, 0.57, -15.322], [-4.774, 0.569, -15.32], [-7.71, 3.525, -15.3], [-4.797, 3.527, -15.297], [-2.077, 0.367, -15.262], [-2.078, 3.724, -15.262], [-6.255, 5.025, -14.227], [-3.395, 2.053, -14.119], [-0.764, 2.054, -14.121], [-6.253, 2.058, -14.045], [-3.621, 4.996, -13.836], [-0.534, 4.994, -13.836], [-2.081, 1.717, -11.57], [-6.257, 1.392, -11.488], [-4.056, 5.824, -11.404], [-0.109, 5.823, -11.404], [-0.007, 4.425, -9.37], [-4.16, 4.426, -9.371], [-6.259, 3.064, -9.437], [-2.084, 3.095, -9.336], [-8.334, 5.812, -7.284], [-4.19, 5.813, -7.284], [-6.262, 1.498, -7.331], [-2.086, 1.456, -7.31], [-4.176, 4.429, -5.22], [-6.264, 3.055, -5.22], [-8.351, 4.429, -5.22], [-2.088, 3.055, -5.22], [-4.176, 5.803, -3.132], [-6.264, 1.476, -3.132], [-8.351, 5.803, -3.132], [-2.088, 1.476, -3.132], [-4.176, 4.429, -1.044], [-6.264, 3.055, -1.044], [-8.351, 4.429, -1.044], [-2.088, 3.055, -1.044], [-4.176, 5.803, 1.044], [-6.264, 1.476, 1.044], [-8.351, 5.803, 1.044], [-2.088, 1.476, 1.044], [-4.176, 4.429, 3.132], [-6.264, 3.055, 3.132], [-8.351, 4.429, 3.132], [-2.088, 3.055, 3.132], [-4.176, 5.803, 5.22], [-6.264, 1.476, 5.22], [-8.351, 5.803, 5.22], [-2.088, 1.476, 5.22], [-8.341, 4.387, 7.252], [-4.183, 4.429, 7.306], [-6.239, 3.076, 7.281], [-2.11, 3.038, 7.354], [-8.243, 5.933, 9.129], [-4.291, 5.815, 9.355], [-2.102, 1.406, 9.449], [-6.246, 1.717, 9.536], [-7.674, 4.781, 11.588], [-4.801, 4.86, 11.815], [-2.087, 4.811, 11.968], [-2.075, 1.894, 12.072], [-4.873, 1.882, 12.172], [-7.592, 1.87, 12.193], [-3.498, 3.461, 13.281], [-6.218, 6.142, 13.286], [-0.67, 0.312, 13.29], [-3.478, 0.296, 13.291], [-0.666, 3.423, 13.302], [-6.212, 3.506, 13.318], [-2.078, 1.874, 14.799], [-7.62, 1.865, 14.807], [-4.854, 1.87, 14.813], [-2.065, 4.822, 14.89], [-7.642, 4.829, 14.923], [-4.842, 4.833, 14.939], [-6.242, 0.393, 15.375], [-0.675, 0.4, 15.373], [-6.24, 3.35, 15.376], [-3.461, 3.345, 15.377], [-0.669, 3.341, 15.376], [-3.454, 0.4, 15.38], [-0.675, 1.869, 16.391], [-3.453, 1.871, 16.398], [-6.239, 1.87, 16.401], [-0.677, 4.823, 16.433], [-3.446, 4.823, 16.437], [-6.244, 4.823, 16.443], [-4.847, 3.329, 17.01], [-4.846, 0.41, 17.013], [-7.632, 3.329, 17.007], [-7.634, 0.409, 17.009], [-2.062, 3.333, 17.001], [-2.061, 0.404, 17.003], [-3.452, 1.87, 18.546], [-3.453, 4.821, 18.545], [-6.24, 1.869, 18.548], [-6.24, 4.822, 18.546], [-0.674, 1.87, 18.546], [-0.673, 4.821, 18.544], [-4.846, 3.344, 19.135], [-4.845, 0.393, 19.135], [-7.632, 3.344, 19.135], [-7.633, 0.392, 19.135], [-2.062, 3.344, 19.134], [-2.062, 0.392, 19.134], [-4.844, 1.867, 20.146], [-4.844, 4.82, 20.146], [-7.632, 1.867, 20.146], [-7.632, 4.82, 20.146], [-2.062, 1.867, 20.147], [-2.062, 4.82, 20.147], [-6.237, 3.343, 20.734], [-6.238, 0.39, 20.734], [-0.673, 3.343, 20.736], [-0.673, 0.39, 20.735], [-3.45, 3.343, 20.736], [-3.45, 0.39, 20.735], [-4.844, 1.856, 22.269], [-4.845, 4.83, 22.27], [-7.632, 1.857, 22.269], [-7.631, 4.829, 22.27], [-2.062, 1.857, 22.281], [-2.062, 4.829, 22.281]]}, "structure_relaxed_in_r2scan": {"lattice_angstrom": [[0.0, 5.905, 0.0], [-8.351, 0.0, 0.0], [-4.16, -1.658, 41.305]], "species": ["B", "B", "B", "B", "B", "B", "B", "B", "B", "B", "B", "B", "Ni", "Ni", "Ni", "Ni", "Ni", "Ni", "Ni", "Ni", "Ni", "Ni", "Ni", "Ni", "Ga", "Ga", "Ga", "Ga", "As", "As", "Sb", "Sb", "Ga", "Ga", "As", "As", "Ga", "Ga", "Ga", "Ga", "Sb", "Sb", "As", "Ga", "As", "Ga", "Ga", "Sb", "Ga", "Sb", "As", "Ga", "As", "Ga", "Ga", "Sb", "Ga", "Sb", "As", "Ga", "As", "Ga", "Ga", "Sb", "Ga", "Sb", "As", "As", "Ga", "Ga", "Ga", "Ga", "Sb", "Sb", "Sb", "As", "As", "Ga", "Ga", "Ga", "Ni", "Ni", "Ni", "Ni", "Ni", "Ni", "Ni", "Ni", "Ni", "Ni", "Ni", "Ni", "B", "B", "B", "B", "B", "B", "B", "B", "B", "B", "B", "B", "Ni", "Ni", "Ni", "Ni", "Ni", "Ni", "Ni", "Ni", "Ni", "Ni", "Ni", "Ni", "B", "B", "B", "B", "B", "B", "B", "B", "B", "B", "B", "B", "Ni", "Ni", "Ni", "Ni", "Ni", "Ni", "Ni", "Ni", "Ni", "Ni", "Ni", "Ni"], "cartesian_positions_angstrom": [[-7.643, 4.999, -18.446], [-4.872, 4.998, -18.446], [-2.081, 4.999, -18.453], [-2.081, 2.05, -18.446], [-7.646, 2.052, -18.422], [-4.868, 2.052, -18.421], [-7.656, 0.582, -17.394], [-4.859, 0.581, -17.394], [-7.646, 3.514, -17.385], [-4.869, 3.514, -17.385], [-2.081, 3.54, -17.386], [-2.081, 0.555, -17.38], [-0.669, 4.997, -16.918], [-3.493, 4.998, -16.919], [-6.258, 5.01, -16.869], [-3.428, 2.051, -16.875], [-0.734, 2.051, -16.875], [-6.257, 2.039, -16.821], [-7.774, 0.584, -15.319], [-4.741, 0.584, -15.32], [-7.744, 3.509, -15.304], [-4.77, 3.511, -15.304], [-2.081, 0.357, -15.25], [-2.082, 3.739, -15.254], [-6.257, 5.017, -14.339], [-3.38, 2.058, -14.126], [-0.784, 2.058, -14.126], [-6.257, 2.056, -14.077], [-3.645, 4.997, -13.847], [-0.518, 4.994, -13.846], [-2.084, 1.72, -11.562], [-6.26, 1.382, -11.499], [-4.044, 5.817, -11.411], [-0.123, 5.817, -11.411], [-0.008, 4.43, -9.364], [-4.163, 4.43, -9.365], [-6.261, 3.055, -9.46], [-2.085, 3.097, -9.339], [-8.331, 5.815, -7.29], [-4.193, 5.815, -7.291], [-6.262, 1.507, -7.333], [-2.086, 1.456, -7.308], [-4.176, 4.429, -5.22], [-6.264, 3.055, -5.22], [-8.351, 4.429, -5.22], [-2.088, 3.055, -5.22], [-4.176, 5.803, -3.132], [-6.264, 1.476, -3.132], [-8.351, 5.803, -3.132], [-2.088, 1.476, -3.132], [-4.176, 4.429, -1.044], [-6.264, 3.055, -1.044], [-8.351, 4.429, -1.044], [-2.088, 3.055, -1.044], [-4.176, 5.803, 1.044], [-6.264, 1.476, 1.044], [-8.351, 5.803, 1.044], [-2.088, 1.476, 1.044], [-4.176, 4.429, 3.132], [-6.264, 3.055, 3.132], [-8.351, 4.429, 3.132], [-2.088, 3.055, 3.132], [-4.176, 5.803, 5.22], [-6.264, 1.476, 5.22], [-8.351, 5.803, 5.22], [-2.088, 1.476, 5.22], [-8.326, 4.384, 7.237], [-4.176, 4.424, 7.284], [-6.227, 3.058, 7.298], [-2.097, 3.049, 7.35], [-8.246, 5.932, 9.123], [-4.274, 5.817, 9.33], [-2.099, 1.43, 9.426], [-6.237, 1.696, 9.536], [-7.671, 4.782, 11.613], [-4.799, 4.879, 11.825], [-2.094, 4.775, 11.86], [-2.077, 1.883, 12.059], [-4.871, 1.863, 12.219], [-7.609, 1.86, 12.269], [-3.495, 3.472, 13.259], [-6.22, 6.119, 13.293], [-0.71, 0.264, 13.276], [-3.448, 0.268, 13.276], [-0.703, 3.445, 13.283], [-6.192, 3.518, 13.307], [-2.073, 1.871, 14.83], [-7.632, 1.866, 14.83], [-4.85, 1.863, 14.841], [-2.069, 4.811, 14.913], [-7.644, 4.815, 14.909], [-4.841, 4.828, 14.931], [-6.248, 0.383, 15.385], [-0.677, 0.388, 15.37], [-6.238, 3.35, 15.386], [-3.468, 3.343, 15.377], [-0.672, 3.341, 15.377], [-3.452, 0.391, 15.383], [-0.68, 1.865, 16.414], [-3.454, 1.867, 16.42], [-6.244, 1.865, 16.419], [-0.674, 4.819, 16.441], [-3.455, 4.82, 16.449], [-6.247, 4.822, 16.446], [-4.849, 3.335, 17.024], [-4.849, 0.401, 17.028], [-7.635, 3.333, 17.019], [-7.639, 0.4, 17.023], [-2.066, 3.337, 17.014], [-2.062, 0.393, 17.017], [-3.452, 1.868, 18.542], [-3.456, 4.818, 18.555], [-6.244, 1.868, 18.544], [-6.244, 4.818, 18.555], [-0.677, 1.87, 18.539], [-0.674, 4.818, 18.553], [-4.848, 3.34, 19.14], [-4.845, 0.394, 19.142], [-7.637, 3.34, 19.141], [-7.64, 0.394, 19.142], [-2.064, 3.342, 19.143], [-2.063, 0.394, 19.144], [-4.846, 1.866, 20.156], [-4.846, 4.822, 20.155], [-7.638, 1.866, 20.157], [-7.637, 4.821, 20.157], [-2.065, 1.867, 20.157], [-2.065, 4.821, 20.155], [-6.241, 3.346, 20.747], [-6.241, 0.388, 20.748], [-0.674, 3.347, 20.75], [-0.679, 0.387, 20.76], [-3.457, 3.348, 20.748], [-3.451, 0.388, 20.758], [-4.847, 1.863, 22.269], [-4.851, 4.825, 22.275], [-7.634, 1.863, 22.27], [-7.63, 4.825, 22.277], [-2.066, 1.867, 22.288], [-2.066, 4.82, 22.292]]}}, {"contact_face": "(110)", "contact_strains_percent": [6.1, -0.4], "area_angstrom2": 49.3, "formula": "As14B32Ga28Ni40Sb12", "electron_barrier_eV": 0.02, "hole_barrier_eV": 0.4, "interface_energy_J_per_m2": 0.46, "k_mesh": [4, 4, 1], "largest_force_eV_per_angstrom": 0.099, "relaxation_settled": true, "thickest_mixed_layer_angstrom": 0.0, "contact_atoms": 72, "contact_atoms_over_3.6_angstrom_from_the_semiconductors": 42, "structure_from_the_learned_potential": {"lattice_angstrom": [[4.176, 5.905, 0.0], [-4.176, 5.905, 0.0], [2.079, 1.433, 39.814]], "species": ["Ni", "Ni", "Ni", "Ni", "B", "B", "B", "B", "B", "B", "B", "B", "Ni", "Ni", "Ni", "Ni", "Ni", "Ni", "Ni", "Ni", "Ga", "Ga", "Ga", "As", "As", "Sb", "Sb", "Ga", "Ga", "As", "As", "Ga", "Ga", "Ga", "Ga", "Sb", "Sb", "As", "Ga", "As", "Ga", "Ga", "Sb", "Ga", "Sb", "As", "Ga", "As", "Ga", "Ga", "Sb", "Ga", "Sb", "As", "Ga", "As", "Ga", "Ga", "Sb", "Ga", "Sb", "As", "As", "Ga", "Ga", "Ga", "Ga", "Sb", "Sb", "As", "As", "Ga", "Ga", "Ga", "Ni", "Ni", "Ni", "Ni", "Ni", "Ni", "Ni", "Ni", "B", "B", "B", "B", "B", "B", "B", "B", "Ni", "Ni", "Ni", "Ni", "Ni", "Ni", "Ni", "Ni", "B", "B", "B", "B", "B", "B", "B", "B", "Ni", "Ni", "Ni", "Ni", "Ni", "Ni", "Ni", "Ni", "B", "B", "B", "B", "B", "B", "B", "B", "Ni", "Ni", "Ni", "Ni"], "cartesian_positions_angstrom": [[-0.858, 3.106, -17.982], [-0.866, 9.0, -17.968], [-0.877, 6.108, -17.953], [3.295, 6.095, -17.938], [1.198, 9.007, -17.178], [1.2, 3.114, -17.172], [-2.958, 6.094, -17.16], [1.247, 6.083, -17.102], [0.199, 4.6, -16.834], [0.182, 10.493, -16.84], [0.191, 1.644, -16.732], [0.208, 7.529, -16.709], [-1.917, 4.577, -16.297], [2.273, 4.553, -16.231], [2.281, 7.599, -16.15], [-1.889, 7.607, -16.12], [0.138, 11.917, -15.426], [0.113, 5.983, -15.407], [0.148, 3.16, -15.393], [0.198, 9.048, -15.384], [-1.992, 6.155, -14.214], [-2.007, 9.0, -14.009], [2.18, 8.692, -13.981], [-0.056, 10.535, -13.507], [-0.131, 4.558, -13.443], [-2.082, 7.452, -11.616], [2.099, 7.432, -11.604], [-0.002, 11.76, -11.333], [0.027, 5.871, -11.31], [0.012, 10.333, -9.34], [0.003, 4.43, -9.33], [2.096, 8.962, -9.456], [-2.082, 8.991, -9.422], [-0.002, 11.726, -7.276], [0.008, 5.822, -7.27], [2.091, 7.4, -7.338], [-2.085, 7.387, -7.337], [0.0, 10.334, -5.22], [2.088, 3.055, -5.22], [0.0, 4.429, -5.22], [-2.088, 3.055, -5.22], [0.0, 11.708, -3.132], [-2.088, 7.381, -3.132], [0.0, 5.803, -3.132], [2.088, 7.381, -3.132], [0.0, 10.334, -1.044], [2.088, 3.055, -1.044], [0.0, 4.429, -1.044], [-2.088, 3.055, -1.044], [0.0, 11.708, 1.044], [-2.088, 7.381, 1.044], [0.0, 5.803, 1.044], [2.088, 7.381, 1.044], [0.0, 10.334, 3.132], [2.088, 3.055, 3.132], [0.0, 4.429, 3.132], [-2.088, 3.055, 3.132], [0.0, 11.708, 5.22], [-2.088, 7.381, 5.22], [0.0, 5.803, 5.22], [2.088, 7.381, 5.22], [-0.009, 4.4, 7.258], [0.005, 10.304, 7.26], [-2.091, 8.961, 7.326], [2.086, 8.926, 7.352], [0.014, 5.851, 9.229], [-0.009, 11.749, 9.237], [2.092, 7.411, 9.517], [-2.089, 7.435, 9.536], [0.036, 10.432, 11.372], [-0.078, 4.584, 11.385], [2.033, 8.68, 11.897], [2.043, 3.082, 11.936], [-2.12, 6.108, 12.135], [-0.07, 3.126, 13.298], [-0.016, 11.849, 13.314], [-0.034, 9.017, 13.322], [-0.05, 5.967, 13.348], [-2.185, 7.568, 14.043], [2.004, 7.563, 14.063], [2.018, 4.516, 14.159], [-2.156, 4.534, 14.218], [-0.105, 1.593, 14.623], [-0.088, 7.506, 14.651], [-0.093, 10.464, 14.756], [-0.074, 4.552, 14.761], [3.032, 6.049, 15.022], [-1.123, 6.054, 15.08], [-1.091, 3.064, 15.094], [-1.095, 8.976, 15.095], [0.985, 6.057, 15.856], [-3.2, 6.068, 15.866], [0.973, 3.056, 15.89], [0.965, 8.967, 15.903], [-1.094, 10.475, 16.622], [3.07, 7.499, 16.584], [-1.092, 4.564, 16.628], [-1.108, 7.505, 16.593], [1.0, 4.558, 17.36], [0.989, 7.506, 17.371], [0.997, 10.468, 17.364], [-3.188, 7.507, 17.372], [0.028, 3.078, 17.748], [0.038, 6.031, 17.743], [0.025, 8.988, 17.754], [0.033, 11.938, 17.744], [-2.032, 3.074, 18.481], [-2.032, 6.035, 18.491], [-2.03, 8.983, 18.484], [2.146, 6.037, 18.486], [0.041, 10.462, 19.25], [0.039, 1.605, 19.248], [0.042, 4.549, 19.247], [0.039, 7.512, 19.248], [2.155, 4.558, 19.98], [2.151, 7.508, 19.99], [-2.022, 4.552, 19.985], [-2.031, 7.508, 19.996], [1.192, 3.075, 20.364], [1.185, 6.036, 20.37], [1.194, 8.982, 20.361], [-2.992, 6.032, 20.377], [-0.884, 3.066, 21.148], [-0.901, 6.033, 21.104], [-0.886, 8.982, 21.142], [3.28, 6.042, 21.114]]}, "structure_relaxed_in_r2scan": {"lattice_angstrom": [[4.176, 5.905, 0.0], [-4.176, 5.905, 0.0], [1.988, 1.429, 39.798]], "species": ["Ni", "Ni", "Ni", "Ni", "B", "B", "B", "B", "B", "B", "B", "B", "Ni", "Ni", "Ni", "Ni", "Ni", "Ni", "Ni", "Ni", "Ga", "Ga", "Ga", "As", "As", "Sb", "Sb", "Ga", "Ga", "As", "As", "Ga", "Ga", "Ga", "Ga", "Sb", "Sb", "As", "Ga", "As", "Ga", "Ga", "Sb", "Ga", "Sb", "As", "Ga", "As", "Ga", "Ga", "Sb", "Ga", "Sb", "As", "Ga", "As", "Ga", "Ga", "Sb", "Ga", "Sb", "As", "As", "Ga", "Ga", "Ga", "Ga", "Sb", "Sb", "As", "As", "Ga", "Ga", "Ga", "Ni", "Ni", "Ni", "Ni", "Ni", "Ni", "Ni", "Ni", "B", "B", "B", "B", "B", "B", "B", "B", "Ni", "Ni", "Ni", "Ni", "Ni", "Ni", "Ni", "Ni", "B", "B", "B", "B", "B", "B", "B", "B", "Ni", "Ni", "Ni", "Ni", "Ni", "Ni", "Ni", "Ni", "B", "B", "B", "B", "B", "B", "B", "B", "Ni", "Ni", "Ni", "Ni"], "cartesian_positions_angstrom": [[-0.855, 3.107, -17.971], [-0.86, 8.995, -17.955], [-0.87, 6.119, -17.938], [3.308, 6.093, -17.915], [1.21, 9.009, -17.173], [1.208, 3.124, -17.166], [-2.96, 6.093, -17.156], [1.267, 6.077, -17.093], [0.219, 4.606, -16.83], [0.208, 10.488, -16.83], [0.203, 1.658, -16.726], [0.222, 7.535, -16.693], [-1.903, 4.578, -16.275], [2.294, 4.552, -16.198], [2.289, 7.602, -16.136], [-1.902, 7.611, -16.091], [0.123, 11.928, -15.409], [0.14, 5.986, -15.398], [0.159, 3.187, -15.361], [0.236, 9.036, -15.35], [-2.013, 6.116, -14.24], [-2.026, 8.935, -13.988], [2.146, 8.647, -13.956], [-0.311, 10.576, -13.54], [-0.306, 4.567, -13.414], [-2.058, 7.457, -11.596], [2.136, 7.411, -11.584], [0.042, 11.723, -11.359], [0.048, 5.87, -11.3], [0.013, 10.332, -9.336], [-0.003, 4.432, -9.317], [2.092, 8.955, -9.46], [-2.089, 8.992, -9.425], [-0.0, 11.716, -7.279], [0.009, 5.818, -7.268], [2.094, 7.402, -7.336], [-2.086, 7.394, -7.336], [0.0, 10.334, -5.22], [2.088, 3.055, -5.22], [0.0, 4.429, -5.22], [-2.088, 3.055, -5.22], [0.0, 11.708, -3.132], [-2.088, 7.381, -3.132], [0.0, 5.803, -3.132], [2.088, 7.381, -3.132], [0.0, 10.334, -1.044], [2.088, 3.055, -1.044], [0.0, 4.429, -1.044], [-2.088, 3.055, -1.044], [0.0, 11.708, 1.044], [-2.088, 7.381, 1.044], [0.0, 5.803, 1.044], [2.088, 7.381, 1.044], [0.0, 10.334, 3.132], [2.088, 3.055, 3.132], [0.0, 4.429, 3.132], [-2.088, 3.055, 3.132], [0.0, 11.708, 5.22], [-2.088, 7.381, 5.22], [0.0, 5.803, 5.22], [2.088, 7.381, 5.22], [-0.007, 4.415, 7.247], [0.009, 10.302, 7.252], [-2.099, 8.964, 7.323], [2.095, 8.92, 7.362], [0.029, 5.87, 9.218], [0.026, 11.725, 9.245], [2.12, 7.403, 9.516], [-2.084, 7.455, 9.517], [-0.16, 10.403, 11.371], [-0.289, 4.614, 11.349], [2.02, 8.683, 11.884], [2.05, 3.044, 11.916], [-2.118, 6.089, 12.145], [0.001, 3.14, 13.258], [0.016, 11.83, 13.296], [0.041, 9.005, 13.338], [0.009, 5.97, 13.358], [-2.133, 7.565, 14.019], [2.071, 7.55, 14.051], [2.071, 4.522, 14.126], [-2.117, 4.519, 14.202], [-0.058, 1.596, 14.61], [-0.049, 7.496, 14.659], [-0.048, 10.458, 14.769], [-0.036, 4.547, 14.755], [3.081, 6.045, 15.027], [-1.079, 6.046, 15.082], [-1.037, 3.06, 15.082], [-1.047, 8.973, 15.1], [1.026, 6.05, 15.851], [-3.15, 6.072, 15.859], [1.029, 3.058, 15.878], [1.011, 8.951, 15.902], [-1.089, 10.485, 16.611], [3.082, 7.498, 16.578], [-1.094, 4.555, 16.618], [-1.09, 7.502, 16.596], [1.016, 4.558, 17.348], [1.003, 7.499, 17.369], [1.013, 10.467, 17.348], [-3.173, 7.507, 17.363], [0.029, 3.079, 17.729], [0.034, 6.024, 17.734], [0.025, 8.989, 17.739], [0.033, 11.939, 17.73], [-2.036, 3.072, 18.48], [-2.034, 6.032, 18.497], [-2.036, 8.986, 18.484], [2.145, 6.037, 18.496], [0.001, 10.462, 19.237], [0.001, 1.609, 19.235], [-0.001, 4.542, 19.236], [-0.004, 7.515, 19.235], [2.116, 4.559, 19.986], [2.11, 7.508, 19.992], [-2.059, 4.551, 19.989], [-2.066, 7.504, 20.004], [1.137, 3.07, 20.364], [1.129, 6.04, 20.376], [1.139, 8.98, 20.355], [-3.047, 6.034, 20.384], [-0.936, 3.061, 21.153], [-0.94, 6.032, 21.099], [-0.945, 8.985, 21.136], [3.24, 6.044, 21.113]]}}, {"contact_face": "(010)", "contact_strains_percent": [1.2, -6.1], "area_angstrom2": 49.3, "formula": "As14B36Ga30Ni48Sb12", "electron_barrier_eV": 0.31, "hole_barrier_eV": 0.1, "interface_energy_J_per_m2": 0.52, "k_mesh": [4, 4, 1], "largest_force_eV_per_angstrom": 0.119, "relaxation_settled": true, "thickest_mixed_layer_angstrom": 0.0, "contact_atoms": 84, "contact_atoms_over_3.6_angstrom_from_the_semiconductors": 60, "structure_from_the_learned_potential": {"lattice_angstrom": [[0.0, 5.905, 0.0], [-8.351, 0.0, 0.0], [-0.047, -0.042, 41.143]], "species": ["B", "B", "B", "B", "B", "B", "B", "B", "B", "B", "B", "B", "Ni", "Ni", "Ni", "Ni", "Ni", "Ni", "Ni", "Ni", "Ni", "Ni", "Ni", "Ni", "Ga", "Ga", "As", "Ga", "As", "Ga", "Sb", "Ga", "Sb", "Ga", "As", "As", "Ga", "Ga", "Ga", "Ga", "Sb", "Sb", "As", "Ga", "As", "Ga", "Ga", "Sb", "Ga", "Sb", "As", "Ga", "As", "Ga", "Ga", "Sb", "Ga", "Sb", "As", "Ga", "As", "Ga", "Ga", "Sb", "Ga", "Sb", "As", "As", "Ga", "Ga", "Ga", "Ga", "Sb", "Sb", "Ga", "As", "As", "Ga", "Ga", "Ga", "Ni", "Ni", "Ni", "Ni", "Ni", "Ni", "Ni", "Ni", "Ni", "Ni", "Ni", "Ni", "B", "B", "B", "B", "B", "B", "B", "B", "B", "B", "B", "B", "Ni", "Ni", "Ni", "Ni", "Ni", "Ni", "Ni", "Ni", "Ni", "Ni", "Ni", "Ni", "B", "B", "B", "B", "B", "B", "B", "B", "B", "B", "B", "B", "Ni", "Ni", "Ni", "Ni", "Ni", "Ni", "Ni", "Ni", "Ni", "Ni", "Ni", "Ni"], "cartesian_positions_angstrom": [[-0.67, 3.45, -18.43], [-0.67, 0.505, -18.43], [-3.455, 3.45, -18.431], [-3.454, 0.507, -18.429], [-6.236, 3.444, -18.419], [-6.236, 0.51, -18.418], [-7.631, 3.429, -17.348], [-7.628, 0.521, -17.348], [-2.06, 3.459, -17.345], [-2.062, 0.495, -17.343], [-4.843, 0.506, -17.341], [-4.841, 3.448, -17.339], [-3.461, 4.93, -16.936], [-0.648, 4.93, -16.914], [-6.246, 4.921, -16.88], [-6.198, 1.981, -16.807], [-3.448, 1.984, -16.814], [-0.699, 1.972, -16.81], [-7.64, 0.449, -15.314], [-7.652, 3.489, -15.303], [-2.071, 3.615, -15.298], [-2.075, 0.347, -15.294], [-4.814, 0.38, -15.272], [-4.805, 3.576, -15.247], [-3.426, 1.983, -14.134], [-0.713, 1.974, -14.137], [-6.317, 4.91, -14.013], [-6.226, 1.991, -14.044], [-3.428, 4.943, -13.839], [-0.638, 4.886, -13.74], [-2.057, 1.726, -11.574], [-0.146, 5.721, -11.434], [-6.3, 1.358, -11.472], [-4.041, 5.861, -11.396], [-4.163, 4.431, -9.376], [-0.008, 4.439, -9.332], [-6.267, 3.071, -9.467], [-2.083, 3.106, -9.348], [-4.192, 5.813, -7.292], [-8.334, 5.824, -7.275], [-6.258, 1.508, -7.34], [-2.092, 1.463, -7.315], [-4.176, 4.429, -5.22], [-6.264, 3.055, -5.22], [-8.351, 4.429, -5.22], [-2.088, 3.055, -5.22], [-4.176, 5.803, -3.132], [-6.264, 1.476, -3.132], [-8.351, 5.803, -3.132], [-2.088, 1.476, -3.132], [-4.176, 4.429, -1.044], [-6.264, 3.055, -1.044], [-8.351, 4.429, -1.044], [-2.088, 3.055, -1.044], [-4.176, 5.803, 1.044], [-6.264, 1.476, 1.044], [-8.351, 5.803, 1.044], [-2.088, 1.476, 1.044], [-4.176, 4.429, 3.132], [-6.264, 3.055, 3.132], [-8.351, 4.429, 3.132], [-2.088, 3.055, 3.132], [-4.176, 5.803, 5.22], [-6.264, 1.476, 5.22], [-8.351, 5.803, 5.22], [-2.088, 1.476, 5.22], [-8.345, 4.413, 7.261], [-4.185, 4.414, 7.295], [-6.265, 3.092, 7.272], [-2.088, 3.036, 7.355], [-4.303, 5.838, 9.318], [-8.214, 5.705, 9.353], [-2.051, 1.343, 9.385], [-6.29, 1.699, 9.49], [-7.704, 4.865, 11.653], [-4.916, 4.918, 11.753], [-2.026, 4.883, 11.928], [-2.118, 1.964, 11.961], [-7.631, 1.948, 12.051], [-4.919, 1.957, 12.048], [-3.538, 3.549, 13.165], [-3.528, 0.353, 13.189], [-6.267, 0.322, 13.211], [-6.274, 3.588, 13.215], [-0.69, 3.46, 13.223], [-0.702, 0.425, 13.23], [-2.145, 1.953, 14.724], [-4.896, 1.956, 14.729], [-7.646, 1.944, 14.729], [-2.099, 4.895, 14.799], [-7.695, 4.902, 14.832], [-4.883, 4.901, 14.854], [-3.506, 3.417, 15.254], [-6.285, 0.466, 15.26], [-3.504, 0.477, 15.257], [-6.287, 3.427, 15.261], [-0.716, 3.399, 15.265], [-0.719, 0.49, 15.265], [-2.112, 3.41, 16.336], [-2.111, 0.476, 16.336], [-4.893, 0.474, 16.346], [-4.892, 3.416, 16.347], [-7.677, 3.416, 16.347], [-7.677, 0.471, 16.348], [-0.715, 1.943, 16.894], [-6.282, 1.943, 16.901], [-3.503, 1.943, 16.901], [-0.723, 4.894, 16.926], [-6.289, 4.895, 16.932], [-3.486, 4.895, 16.924], [-7.678, 3.412, 18.444], [-4.891, 3.415, 18.443], [-2.109, 3.41, 18.441], [-7.678, 0.47, 18.444], [-4.892, 0.467, 18.443], [-2.108, 0.472, 18.441], [-0.718, 1.939, 19.0], [-6.285, 1.939, 19.0], [-3.502, 1.939, 19.0], [-0.718, 4.892, 19.0], [-6.286, 4.892, 19.004], [-3.501, 4.892, 19.0], [-7.677, 1.938, 20.06], [-4.892, 1.938, 20.06], [-2.11, 1.938, 20.06], [-7.676, 4.89, 20.06], [-4.894, 4.891, 20.059], [-2.108, 4.891, 20.055], [-0.713, 0.467, 20.616], [-6.283, 0.469, 20.618], [-3.499, 0.465, 20.617], [-0.713, 3.409, 20.616], [-6.283, 3.407, 20.619], [-3.5, 3.413, 20.617], [-7.677, 1.937, 22.167], [-4.888, 1.937, 22.158], [-2.109, 1.937, 22.159], [-7.668, 4.889, 22.134], [-4.905, 4.89, 22.135], [-2.102, 4.89, 22.127]]}, "structure_relaxed_in_r2scan": {"lattice_angstrom": [[0.0, 5.905, 0.0], [-8.351, 0.0, 0.0], [-0.058, -0.031, 41.186]], "species": ["B", "B", "B", "B", "B", "B", "B", "B", "B", "B", "B", "B", "Ni", "Ni", "Ni", "Ni", "Ni", "Ni", "Ni", "Ni", "Ni", "Ni", "Ni", "Ni", "Ga", "Ga", "As", "Ga", "As", "Ga", "Sb", "Ga", "Sb", "Ga", "As", "As", "Ga", "Ga", "Ga", "Ga", "Sb", "Sb", "As", "Ga", "As", "Ga", "Ga", "Sb", "Ga", "Sb", "As", "Ga", "As", "Ga", "Ga", "Sb", "Ga", "Sb", "As", "Ga", "As", "Ga", "Ga", "Sb", "Ga", "Sb", "As", "As", "Ga", "Ga", "Ga", "Ga", "Sb", "Sb", "Ga", "As", "As", "Ga", "Ga", "Ga", "Ni", "Ni", "Ni", "Ni", "Ni", "Ni", "Ni", "Ni", "Ni", "Ni", "Ni", "Ni", "B", "B", "B", "B", "B", "B", "B", "B", "B", "B", "B", "B", "Ni", "Ni", "Ni", "Ni", "Ni", "Ni", "Ni", "Ni", "Ni", "Ni", "Ni", "Ni", "B", "B", "B", "B", "B", "B", "B", "B", "B", "B", "B", "B", "Ni", "Ni", "Ni", "Ni", "Ni", "Ni", "Ni", "Ni", "Ni", "Ni", "Ni", "Ni"], "cartesian_positions_angstrom": [[-0.658, 3.438, -18.446], [-0.657, 0.504, -18.447], [-3.45, 3.437, -18.447], [-3.452, 0.506, -18.445], [-6.226, 3.435, -18.438], [-6.227, 0.508, -18.436], [-7.62, 3.429, -17.356], [-7.617, 0.511, -17.354], [-2.054, 3.453, -17.36], [-2.054, 0.492, -17.366], [-4.84, 0.505, -17.342], [-4.836, 3.438, -17.343], [-3.468, 4.927, -16.921], [-0.643, 4.928, -16.914], [-6.221, 4.918, -16.905], [-6.202, 1.974, -16.804], [-3.461, 1.972, -16.828], [-0.664, 1.966, -16.833], [-7.616, 0.388, -15.297], [-7.641, 3.533, -15.297], [-2.056, 3.639, -15.319], [-2.055, 0.321, -15.323], [-4.828, 0.358, -15.242], [-4.801, 3.578, -15.234], [-3.397, 1.98, -14.165], [-0.7, 1.97, -14.217], [-6.299, 4.864, -13.874], [-6.243, 1.984, -14.029], [-3.415, 4.942, -13.828], [-0.632, 4.892, -13.742], [-2.086, 1.72, -11.6], [-0.147, 5.722, -11.437], [-6.318, 1.392, -11.443], [-4.076, 5.857, -11.366], [-4.176, 4.438, -9.348], [-0.03, 4.453, -9.323], [-6.284, 3.103, -9.462], [-2.101, 3.101, -9.362], [-4.196, 5.827, -7.283], [-8.342, 5.831, -7.27], [-6.267, 1.518, -7.342], [-2.096, 1.47, -7.314], [-4.176, 4.429, -5.22], [-6.264, 3.055, -5.22], [-8.351, 4.429, -5.22], [-2.088, 3.055, -5.22], [-4.176, 5.803, -3.132], [-6.264, 1.476, -3.132], [-8.351, 5.803, -3.132], [-2.088, 1.476, -3.132], [-4.176, 4.429, -1.044], [-6.264, 3.055, -1.044], [-8.351, 4.429, -1.044], [-2.088, 3.055, -1.044], [-4.176, 5.803, 1.044], [-6.264, 1.476, 1.044], [-8.351, 5.803, 1.044], [-2.088, 1.476, 1.044], [-4.176, 4.429, 3.132], [-6.264, 3.055, 3.132], [-8.351, 4.429, 3.132], [-2.088, 3.055, 3.132], [-4.176, 5.803, 5.22], [-6.264, 1.476, 5.22], [-8.351, 5.803, 5.22], [-2.088, 1.476, 5.22], [-8.326, 4.416, 7.251], [-4.172, 4.407, 7.269], [-6.249, 3.077, 7.284], [-2.07, 3.053, 7.347], [-4.266, 5.825, 9.285], [-8.212, 5.694, 9.358], [-2.033, 1.369, 9.354], [-6.264, 1.683, 9.512], [-7.712, 4.861, 11.657], [-4.93, 4.909, 11.739], [-2.045, 4.832, 11.783], [-2.102, 1.954, 11.94], [-7.645, 1.938, 12.129], [-4.948, 1.947, 12.077], [-3.545, 3.546, 13.143], [-3.516, 0.326, 13.152], [-6.288, 0.288, 13.233], [-6.288, 3.606, 13.228], [-0.704, 3.501, 13.206], [-0.731, 0.356, 13.206], [-2.143, 1.941, 14.713], [-4.883, 1.939, 14.737], [-7.68, 1.933, 14.741], [-2.123, 4.884, 14.812], [-7.702, 4.895, 14.822], [-4.877, 4.894, 14.829], [-3.508, 3.405, 15.252], [-6.29, 0.459, 15.275], [-3.504, 0.472, 15.251], [-6.291, 3.42, 15.268], [-0.724, 3.396, 15.264], [-0.728, 0.478, 15.262], [-2.117, 3.402, 16.345], [-2.117, 0.475, 16.343], [-4.892, 0.474, 16.353], [-4.894, 3.405, 16.354], [-7.685, 3.406, 16.354], [-7.687, 0.472, 16.355], [-0.724, 1.939, 16.937], [-6.291, 1.94, 16.925], [-3.503, 1.939, 16.936], [-0.723, 4.893, 16.943], [-6.292, 4.892, 16.944], [-3.505, 4.893, 16.947], [-7.681, 3.412, 18.447], [-4.897, 3.414, 18.445], [-2.114, 3.416, 18.442], [-7.68, 0.467, 18.449], [-4.897, 0.466, 18.445], [-2.114, 0.463, 18.442], [-0.722, 1.94, 19.032], [-6.289, 1.94, 19.031], [-3.503, 1.94, 19.034], [-0.72, 4.892, 19.033], [-6.288, 4.892, 19.036], [-3.506, 4.892, 19.033], [-7.679, 1.94, 20.06], [-4.898, 1.94, 20.058], [-2.112, 1.94, 20.06], [-7.682, 4.892, 20.058], [-4.895, 4.892, 20.058], [-2.113, 4.892, 20.056], [-0.722, 0.467, 20.643], [-6.288, 0.463, 20.649], [-3.505, 0.466, 20.647], [-0.72, 3.411, 20.644], [-6.288, 3.416, 20.65], [-3.505, 3.413, 20.647], [-7.678, 1.938, 22.154], [-4.899, 1.939, 22.156], [-2.111, 1.94, 22.167], [-7.679, 4.893, 22.149], [-4.898, 4.892, 22.145], [-2.11, 4.891, 22.148]]}}, {"contact_face": "(010)", "contact_strains_percent": [5.7, 1.2], "area_angstrom2": 74.0, "formula": "As21B48Ga42Ni64Sb19", "electron_barrier_eV": 0.16, "hole_barrier_eV": 0.25, "interface_energy_J_per_m2": 0.75, "k_mesh": [4, 2, 1], "largest_force_eV_per_angstrom": 0.027, "relaxation_settled": true, "thickest_mixed_layer_angstrom": 0.0, "contact_atoms": 112, "contact_atoms_over_3.6_angstrom_from_the_semiconductors": 68, "structure_from_the_learned_potential": {"lattice_angstrom": [[0.0, 5.905, 0.0], [-12.527, 0.0, 0.0], [1.56, 0.076, 40.431]], "species": ["B", "B", "B", "B", "B", "B", "B", "B", "B", "B", "B", "B", "B", "B", "B", "B", "Ni", "Ni", "Ni", "Ni", "Ni", "Ni", "Ni", "Ni", "Ni", "Ni", "Ni", "Ni", "Ni", "Ni", "Ni", "Ni", "Ga", "Ga", "Ga", "Ga", "Ga", "As", "As", "As", "Sb", "Sb", "Ga", "Sb", "Ga", "Ga", "As", "As", "As", "Ga", "Ga", "Ga", "Ga", "Ga", "Ga", "Sb", "Sb", "Sb", "As", "Ga", "As", "Ga", "As", "Ga", "Ga", "Sb", "Ga", "Sb", "Ga", "Sb", "As", "Ga", "As", "Ga", "As", "Ga", "Ga", "Sb", "Ga", "Sb", "Ga", "Sb", "As", "Ga", "As", "Ga", "As", "Ga", "Ga", "Sb", "Ga", "Sb", "Ga", "Sb", "As", "As", "As", "Ga", "Ga", "Ga", "Ga", "Ga", "Ga", "Sb", "Sb", "Sb", "As", "As", "As", "Ga", "Ga", "Sb", "Ga", "Ga", "Ni", "Ni", "Ni", "Ni", "Ni", "Ni", "Ni", "Ni", "Ni", "Ni", "Ni", "Ni", "Ni", "Ni", "Ni", "Ni", "B", "B", "B", "B", "B", "B", "B", "B", "B", "B", "B", "B", "B", "B", "B", "B", "Ni", "Ni", "Ni", "Ni", "Ni", "Ni", "Ni", "Ni", "Ni", "Ni", "Ni", "Ni", "Ni", "Ni", "Ni", "Ni", "B", "B", "B", "B", "B", "B", "B", "B", "B", "B", "B", "B", "B", "B", "B", "B", "Ni", "Ni", "Ni", "Ni", "Ni", "Ni", "Ni", "Ni", "Ni", "Ni", "Ni", "Ni", "Ni", "Ni", "Ni", "Ni"], "cartesian_positions_angstrom": [[-9.391, 3.535, -18.153], [-3.12, 3.537, -18.162], [-6.255, 0.61, -18.153], [0.007, 0.612, -18.151], [-6.255, 3.526, -18.141], [0.008, 3.572, -18.14], [-3.12, 0.61, -18.136], [-9.391, 0.609, -18.126], [-7.826, 0.599, -17.181], [-4.682, 0.6, -17.187], [-4.695, 3.538, -17.179], [-7.813, 3.537, -17.174], [-1.568, 0.6, -17.161], [-10.945, 0.599, -17.156], [-1.547, 3.571, -17.159], [-10.965, 3.57, -17.154], [-9.348, 4.987, -16.721], [-3.159, 4.989, -16.729], [-6.253, 5.039, -16.706], [0.008, 5.075, -16.702], [0.006, 2.072, -16.682], [-3.041, 2.111, -16.651], [-9.469, 2.111, -16.644], [-6.251, 2.042, -16.627], [-7.962, 0.597, -15.178], [-4.545, 0.592, -15.182], [-7.818, 3.534, -15.152], [-4.685, 3.541, -15.156], [-10.816, 0.408, -15.126], [-1.69, 0.412, -15.131], [-1.526, 3.734, -15.116], [-10.987, 3.733, -15.113], [0.008, 2.014, -14.286], [-6.254, 5.09, -14.228], [-3.062, 2.135, -14.061], [-9.451, 2.136, -14.057], [-6.249, 2.046, -14.065], [-12.519, 5.118, -13.91], [-9.169, 4.967, -13.83], [-3.336, 4.97, -13.83], [-2.105, 1.662, -11.543], [-10.415, 1.664, -11.542], [0.002, 5.939, -11.465], [-6.258, 1.31, -11.512], [-8.498, 5.787, -11.382], [-4.023, 5.786, -11.379], [0.003, 4.501, -9.398], [-4.17, 4.39, -9.359], [-8.349, 4.392, -9.36], [-6.26, 3.008, -9.454], [-2.064, 3.112, -9.366], [-10.456, 3.114, -9.365], [-4.182, 5.808, -7.294], [-8.342, 5.808, -7.295], [0.001, 5.821, -7.284], [-6.262, 1.482, -7.322], [-2.086, 1.481, -7.32], [-10.439, 1.481, -7.321], [-8.351, 4.429, -5.22], [-10.439, 3.055, -5.22], [-4.176, 4.429, -5.22], [-6.264, 3.055, -5.22], [-12.527, 4.429, -5.22], [-2.088, 3.055, -5.22], [-8.351, 5.803, -3.132], [-10.439, 1.476, -3.132], [-4.176, 5.803, -3.132], [-6.264, 1.476, -3.132], [-12.527, 5.803, -3.132], [-2.088, 1.476, -3.132], [-8.351, 4.429, -1.044], [-10.439, 3.055, -1.044], [-4.176, 4.429, -1.044], [-6.264, 3.055, -1.044], [-12.527, 4.429, -1.044], [-2.088, 3.055, -1.044], [-8.351, 5.803, 1.044], [-10.439, 1.476, 1.044], [-4.176, 5.803, 1.044], [-6.264, 1.476, 1.044], [-12.527, 5.803, 1.044], [-2.088, 1.476, 1.044], [-8.351, 4.429, 3.132], [-10.439, 3.055, 3.132], [-4.176, 4.429, 3.132], [-6.264, 3.055, 3.132], [-12.527, 4.429, 3.132], [-2.088, 3.055, 3.132], [-8.351, 5.803, 5.22], [-10.439, 1.476, 5.22], [-4.176, 5.803, 5.22], [-6.264, 1.476, 5.22], [-12.527, 5.803, 5.22], [-2.088, 1.476, 5.22], [-8.342, 4.373, 7.264], [-4.186, 4.374, 7.266], [-12.529, 4.494, 7.346], [-10.463, 3.103, 7.277], [-2.068, 3.102, 7.279], [-6.264, 2.991, 7.354], [-8.444, 5.78, 9.263], [-4.081, 5.779, 9.265], [-12.525, 5.943, 9.427], [-10.363, 1.62, 9.429], [-2.16, 1.62, 9.432], [-6.262, 1.357, 9.453], [-3.41, 5.069, 11.735], [-9.104, 5.071, 11.732], [-12.521, 5.184, 11.961], [-3.141, 2.17, 11.958], [-9.378, 2.17, 11.955], [-12.521, 2.253, 11.985], [-6.261, 2.133, 12.016], [-6.26, 5.12, 12.192], [-1.722, 3.851, 13.072], [-10.792, 3.851, 13.073], [-10.794, 0.505, 13.102], [-1.719, 0.507, 13.1], [-7.862, 3.612, 13.119], [-4.658, 3.611, 13.118], [-4.592, 0.662, 13.137], [-7.928, 0.662, 13.141], [-6.262, 2.135, 14.592], [-12.524, 2.178, 14.583], [-9.443, 2.169, 14.616], [-3.078, 2.168, 14.615], [-12.524, 5.121, 14.616], [-6.261, 5.106, 14.671], [-3.192, 5.097, 14.707], [-9.329, 5.098, 14.711], [-1.568, 3.65, 15.097], [-10.953, 3.651, 15.098], [-10.954, 0.682, 15.106], [-1.568, 0.681, 15.105], [-7.82, 3.618, 15.145], [-4.703, 3.618, 15.144], [-4.698, 0.683, 15.148], [-7.825, 0.684, 15.151], [-12.524, 0.692, 16.073], [-12.524, 3.644, 16.075], [-3.125, 0.696, 16.102], [-9.396, 0.698, 16.105], [-6.261, 3.606, 16.113], [-6.261, 0.69, 16.118], [-3.125, 3.615, 16.112], [-9.396, 3.616, 16.115], [-4.694, 2.152, 16.657], [-1.549, 2.164, 16.642], [-10.969, 2.166, 16.644], [-7.825, 2.154, 16.66], [-4.711, 5.102, 16.687], [-1.554, 5.114, 16.65], [-10.965, 5.115, 16.652], [-7.808, 5.103, 16.69], [-3.124, 3.626, 18.16], [-12.524, 3.637, 18.144], [-9.398, 3.631, 18.163], [-6.261, 3.619, 18.17], [-3.124, 0.682, 18.158], [-12.524, 0.688, 18.144], [-9.398, 0.685, 18.162], [-6.262, 0.68, 18.171], [-4.694, 2.15, 18.72], [-1.562, 2.154, 18.706], [-10.962, 2.161, 18.708], [-7.83, 2.15, 18.723], [-4.696, 5.101, 18.724], [-1.562, 5.11, 18.709], [-10.96, 5.112, 18.712], [-7.829, 5.106, 18.729], [-3.125, 2.151, 19.671], [-12.524, 2.16, 19.664], [-9.397, 2.156, 19.674], [-6.262, 2.149, 19.68], [-3.126, 5.106, 19.665], [-12.525, 5.113, 19.662], [-9.397, 5.11, 19.672], [-6.261, 5.102, 19.676], [-4.692, 0.678, 20.228], [-1.558, 0.682, 20.224], [-10.959, 0.687, 20.226], [-7.826, 0.679, 20.237], [-4.692, 3.618, 20.23], [-1.558, 3.628, 20.22], [-10.959, 3.636, 20.228], [-7.826, 3.624, 20.232], [-3.126, 2.149, 21.738], [-12.521, 2.16, 21.723], [-9.398, 2.158, 21.73], [-6.263, 2.148, 21.746], [-3.139, 5.098, 21.708], [-12.527, 5.112, 21.719], [-9.392, 5.11, 21.726], [-6.248, 5.096, 21.716]]}, "structure_relaxed_in_r2scan": {"lattice_angstrom": [[0.0, 5.905, 0.0], [-12.527, 0.0, 0.0], [1.564, 0.071, 40.437]], "species": ["B", "B", "B", "B", "B", "B", "B", "B", "B", "B", "B", "B", "B", "B", "B", "B", "Ni", "Ni", "Ni", "Ni", "Ni", "Ni", "Ni", "Ni", "Ni", "Ni", "Ni", "Ni", "Ni", "Ni", "Ni", "Ni", "Ga", "Ga", "Ga", "Ga", "Ga", "As", "As", "As", "Sb", "Sb", "Ga", "Sb", "Ga", "Ga", "As", "As", "As", "Ga", "Ga", "Ga", "Ga", "Ga", "Ga", "Sb", "Sb", "Sb", "As", "Ga", "As", "Ga", "As", "Ga", "Ga", "Sb", "Ga", "Sb", "Ga", "Sb", "As", "Ga", "As", "Ga", "As", "Ga", "Ga", "Sb", "Ga", "Sb", "Ga", "Sb", "As", "Ga", "As", "Ga", "As", "Ga", "Ga", "Sb", "Ga", "Sb", "Ga", "Sb", "As", "As", "As", "Ga", "Ga", "Ga", "Ga", "Ga", "Ga", "Sb", "Sb", "Sb", "As", "As", "As", "Ga", "Ga", "Sb", "Ga", "Ga", "Ni", "Ni", "Ni", "Ni", "Ni", "Ni", "Ni", "Ni", "Ni", "Ni", "Ni", "Ni", "Ni", "Ni", "Ni", "Ni", "B", "B", "B", "B", "B", "B", "B", "B", "B", "B", "B", "B", "B", "B", "B", "B", "Ni", "Ni", "Ni", "Ni", "Ni", "Ni", "Ni", "Ni", "Ni", "Ni", "Ni", "Ni", "Ni", "Ni", "Ni", "Ni", "B", "B", "B", "B", "B", "B", "B", "B", "B", "B", "B", "B", "B", "B", "B", "B", "Ni", "Ni", "Ni", "Ni", "Ni", "Ni", "Ni", "Ni", "Ni", "Ni", "Ni", "Ni", "Ni", "Ni", "Ni", "Ni"], "cartesian_positions_angstrom": [[-9.39, 3.548, -18.134], [-3.119, 3.55, -18.146], [-6.259, 0.621, -18.146], [0.006, 0.615, -18.143], [-6.259, 3.539, -18.135], [0.006, 3.568, -18.14], [-3.117, 0.621, -18.134], [-9.391, 0.622, -18.123], [-7.83, 0.619, -17.179], [-4.679, 0.617, -17.184], [-4.685, 3.544, -17.178], [-7.825, 3.541, -17.172], [-1.568, 0.597, -17.158], [-10.946, 0.599, -17.154], [-1.562, 3.585, -17.154], [-10.952, 3.581, -17.148], [-9.343, 5.023, -16.718], [-3.169, 5.024, -16.725], [-6.25, 5.041, -16.733], [0.006, 5.05, -16.716], [0.005, 2.09, -16.71], [-3.041, 2.101, -16.674], [-9.476, 2.101, -16.661], [-6.25, 2.066, -16.653], [-7.925, 0.671, -15.185], [-4.575, 0.666, -15.188], [-7.861, 3.476, -15.167], [-4.639, 3.481, -15.17], [-10.872, 0.429, -15.143], [-1.643, 0.427, -15.147], [-1.596, 3.78, -15.121], [-10.92, 3.777, -15.117], [0.005, 2.089, -14.338], [-6.252, 5.047, -14.331], [-3.012, 2.125, -14.018], [-9.495, 2.126, -14.018], [-6.248, 2.078, -14.025], [-12.52, 5.082, -13.919], [-9.11, 4.999, -13.857], [-3.394, 4.999, -13.852], [-2.129, 1.639, -11.514], [-10.388, 1.64, -11.518], [0.005, 5.931, -11.504], [-6.257, 1.275, -11.515], [-8.502, 5.744, -11.383], [-4.015, 5.745, -11.376], [0.004, 4.515, -9.407], [-4.182, 4.371, -9.347], [-8.337, 4.374, -9.35], [-6.26, 2.967, -9.453], [-2.061, 3.116, -9.369], [-10.456, 3.116, -9.37], [-4.178, 5.804, -7.298], [-8.346, 5.804, -7.299], [0.002, 5.817, -7.286], [-6.262, 1.469, -7.308], [-2.079, 1.48, -7.32], [-10.444, 1.481, -7.32], [-8.351, 4.429, -5.22], [-10.439, 3.055, -5.22], [-4.176, 4.429, -5.22], [-6.264, 3.055, -5.22], [-12.527, 4.429, -5.22], [-2.088, 3.055, -5.22], [-8.351, 5.803, -3.132], [-10.439, 1.476, -3.132], [-4.176, 5.803, -3.132], [-6.264, 1.476, -3.132], [-12.527, 5.803, -3.132], [-2.088, 1.476, -3.132], [-8.351, 4.429, -1.044], [-10.439, 3.055, -1.044], [-4.176, 4.429, -1.044], [-6.264, 3.055, -1.044], [-12.527, 4.429, -1.044], [-2.088, 3.055, -1.044], [-8.351, 5.803, 1.044], [-10.439, 1.476, 1.044], [-4.176, 5.803, 1.044], [-6.264, 1.476, 1.044], [-12.527, 5.803, 1.044], [-2.088, 1.476, 1.044], [-8.351, 4.429, 3.132], [-10.439, 3.055, 3.132], [-4.176, 4.429, 3.132], [-6.264, 3.055, 3.132], [-12.527, 4.429, 3.132], [-2.088, 3.055, 3.132], [-8.351, 5.803, 5.22], [-10.439, 1.476, 5.22], [-4.176, 5.803, 5.22], [-6.264, 1.476, 5.22], [-12.527, 5.803, 5.22], [-2.088, 1.476, 5.22], [-8.344, 4.379, 7.258], [-4.185, 4.38, 7.259], [-12.528, 4.485, 7.329], [-10.458, 3.1, 7.279], [-2.072, 3.101, 7.279], [-6.265, 2.996, 7.345], [-8.453, 5.775, 9.269], [-4.077, 5.775, 9.271], [-12.528, 5.939, 9.413], [-10.371, 1.629, 9.435], [-2.158, 1.629, 9.435], [-6.265, 1.364, 9.425], [-3.509, 5.064, 11.728], [-9.025, 5.064, 11.727], [-12.53, 5.173, 11.969], [-3.15, 2.178, 11.933], [-9.38, 2.179, 11.934], [-12.531, 2.249, 12.016], [-6.266, 2.132, 11.971], [-6.265, 5.111, 12.272], [-1.766, 3.874, 13.076], [-10.767, 3.874, 13.076], [-10.766, 0.49, 13.099], [-1.764, 0.49, 13.1], [-7.856, 3.565, 13.132], [-4.676, 3.562, 13.133], [-4.615, 0.71, 13.148], [-7.917, 0.708, 13.147], [-6.266, 2.136, 14.614], [-12.524, 2.164, 14.595], [-9.434, 2.164, 14.633], [-3.091, 2.165, 14.629], [-12.528, 5.121, 14.602], [-6.267, 5.11, 14.7], [-3.208, 5.099, 14.704], [-9.32, 5.1, 14.702], [-1.574, 3.652, 15.086], [-10.952, 3.655, 15.088], [-10.953, 0.672, 15.091], [-1.574, 0.673, 15.092], [-7.828, 3.612, 15.142], [-4.699, 3.61, 15.142], [-4.695, 0.692, 15.148], [-7.832, 0.69, 15.15], [-12.526, 0.685, 16.061], [-12.526, 3.641, 16.055], [-3.124, 0.696, 16.09], [-9.405, 0.695, 16.092], [-6.262, 3.607, 16.102], [-6.262, 0.695, 16.113], [-3.124, 3.615, 16.097], [-9.404, 3.618, 16.099], [-4.703, 2.154, 16.675], [-1.57, 2.162, 16.643], [-10.958, 2.161, 16.643], [-7.82, 2.156, 16.672], [-4.706, 5.105, 16.681], [-1.552, 5.11, 16.657], [-10.969, 5.113, 16.66], [-7.822, 5.104, 16.683], [-3.131, 3.63, 18.15], [-12.524, 3.632, 18.124], [-9.392, 3.631, 18.152], [-6.265, 3.624, 18.158], [-3.127, 0.683, 18.148], [-12.524, 0.687, 18.123], [-9.394, 0.682, 18.151], [-6.268, 0.681, 18.159], [-4.697, 2.154, 18.728], [-1.558, 2.155, 18.707], [-10.961, 2.158, 18.706], [-7.828, 2.153, 18.732], [-4.697, 5.105, 18.729], [-1.56, 5.113, 18.71], [-10.961, 5.111, 18.712], [-7.826, 5.109, 18.734], [-3.124, 2.154, 19.67], [-12.524, 2.159, 19.664], [-9.397, 2.156, 19.675], [-6.261, 2.154, 19.683], [-3.125, 5.11, 19.665], [-12.524, 5.111, 19.661], [-9.397, 5.111, 19.673], [-6.259, 5.106, 19.678], [-4.684, 0.68, 20.244], [-1.56, 0.683, 20.235], [-10.961, 0.686, 20.244], [-7.831, 0.681, 20.25], [-4.686, 3.626, 20.243], [-1.56, 3.631, 20.233], [-10.96, 3.631, 20.242], [-7.83, 3.63, 20.249], [-3.133, 2.155, 21.731], [-12.53, 2.161, 21.724], [-9.384, 2.16, 21.73], [-6.25, 2.154, 21.73], [-3.122, 5.104, 21.721], [-12.518, 5.111, 21.717], [-9.402, 5.109, 21.727], [-6.256, 5.104, 21.728]]}}], "notes_on_the_results": {"notes": ["the chemical potentials given are in the middle of the range that the two crystals allow; the search could add or remove atoms at those, as if from a reservoir, and the interface energy includes what that gained; had the two crystals been their only source, with pure elements left over, the same cells would give about 1.2 J/m², or less if those elements reacted in turn", "at electron barriers under 0.19 eV the Fermi level is inside r²SCAN's own conduction band, whose electrons may hold the barrier up"]}, "run_times": ["structure search with the learned potential PET-MAD, 6 runs (126 to 194 atoms): 725 to 1,574 s each on 16 vCPUs (AMD EPYC, Intel Xeon).", "r²SCAN relaxation in our DFT code, 4 runs (126 to 194 atoms): 95 to 372 s each on 16 vCPUs (AMD EPYC, Intel Xeon).", "r²SCAN single point in our DFT code (140 atoms): 1,227 s on 16 vCPUs (AMD EPYC).", "r²SCAN single point in our DFT code, 3 runs (126 to 194 atoms): 188 to 407 s each on 16 vCPUs (AMD EPYC, Intel Xeon)."]}